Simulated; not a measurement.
{"formula": "TiFeRh6", "space_group": "P4/mmm", "property": "magnetocrystalline anisotropy and orbital moments", "method": {"name": "r²SCAN with spin–orbit coupling, in the projected form, by second variation, summed by tetrahedra", "program": "dft", "known_error": "On 20 ferromagnetic metals in our tests, given their measured structures and orders, it had the measured easy direction for 16 and the anisotropy constant within a factor of two for 10, but another order can reverse its sign. r²SCAN has no unique form for spins that can tilt. On 60 random magnets with small cells, in the DFT code but with smearing, older PAW data and coarser k-meshes, the spin–orbit part in its multicollinear form, which we trust less, differed from the projected form's by a median of 21%, and had the other sign for 6. In the projected form, second variation came within 10% of self-consistent runs for 56 of the 58 of those that had both."}, "notes": ["The anisotropy is for 0 K, and includes the dipolar energy. We haven't tested the orbital moments against measurements.", "An element's sites are numbered as they come in the structure.", "The remaining notes are on the crystal's structure and ground state.", "r²SCAN puts the magnetic metals Cr, Fe and Co too low in energy beside many of their compounds, so one that has been made can seem unstable, most of all where that element is among its competing phases.", "r²SCAN can give a metal moments that are too large, or that the real one lacks, and can choose the wrong order."], "structure": {"cell": {"a": 5.371, "c": 3.803}, "sites": [["Ti", "1a", 0, 0, 0], ["Fe", "1c", 0.5, 0.5, 0], ["Rh", "2f", 0, 0.5, 0], ["Rh", "4k", 0.2528, 0.2528, 0.5]], "relaxed_in": "r²SCAN", "starting_structure": "a calculated one from the Alexandria database"}, "values": {"anisotropy_constant_MJ_per_m3": 0.06, "anisotropy_energy_meV_per_magnetic_atom": 0.041, "easy_axis": "c", "hard_axis": "b", "direction_is_clear_of_the_k_point_error": false, "orbital_moments_μB": {"spins along c": {"Fe": 0.058, "Rh1": 0.005, "Rh2": 0.005}, "spins along a": {"Fe": 0.057, "Rh1": 0.009, "Rh2": 0.005}}}, "ground_state": {"method": "r²SCAN", "program": "dft", "energy_above_hull_meV_per_atom": 17, "magnetic_order": "antiferromagnetic"}, "notes_on_the_results": {"notes": ["In the calculated order, spins are parallel out to 3.80 Å, and opposed in half of the Fe–Fe pairs at 5.37 Å and in half at 6.58 Å. The real crystal's pattern can be another.", "Spin–orbit coupling is added to the collinear state by second variation. In r²SCAN the spin moments within atomic spheres are Fe ±3.39; Rh1 ±0.18 and 0.00; Rh2 ±0.15 μB.", "The easiest direction comes out as c. Spins along a cost 0.041 meV per magnetic atom more, and along b, the hardest, 0.154. The barrier between the first two is K = 0.060 MJ/m³, to within about 0.058 from the k-points and how they are summed. K is too near its error, so which direction is easier isn't settled. The order has less symmetry than the crystal, and this is for the domain whose spins are reversed by the shortest step along b and kept by that along a.", "In meV per magnetic atom, the energy along a less that along c is made of +0.0301 from spin–orbit coupling in second variation with smearing, −0.0047 from removing the smearing and +0.0157 from the dipolar fields between the atoms (without a sample's shape). Half the change in each element's spin–orbit energy is Ti +0.0009, Fe +0.0081, Rh +0.0283. That splits what two elements cause together equally between them, and would add up to the first part if second order were exact.", "Orbital moments are means over a site's atoms, projected on orthogonalised (Löwdin) atomic orbitals, in second variation, and positive where parallel to the atom's spin.", "The dipolar part is summed over the spin density of the run without spin–orbit coupling. It leaves out each atom's field on itself, taking an atom to be all the points that lie nearest to it. With touching spheres as the atoms, it would be +0.0156 meV per magnetic atom, in place of +0.0157.", "In its projected form, r²SCAN sees the spin density only along the direction that is being tested, so a tilt of the spins away from that direction has no exchange field.", "The finest k-mesh has 1,728 points. The directions' energies are summed on it by tetrahedra, which have no smearing but converge more slowly with the k-mesh. The density, the spin and orbital moments and the elements' shares have a Gaussian smearing of 0.1 eV. The PAW data and the cutoff, of 561 eV, are the defaults of the DFT code."]}, "run_times": {"this_property": ["r²SCAN single point (16 atoms, 216 k-points, spin-polarised): 30 s on 8 vCPUs (Intel Xeon).", "NumPy and SciPy, dipolar sum over the spin density: 5 s on 8 vCPUs (Intel Xeon).", "r²SCAN single point with force-theorem magnetic anisotropy, continued from the converged state (16 atoms, 216 k-points, 1,728-point k-mesh for the non-self-consistent bands, spin-polarised): 6.0 min on 8 vCPUs (Intel Xeon).", "Together these used 53 vCPU-minutes."]}}